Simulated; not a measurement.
{"material": "amorphous Si₀.₉Hf₀.₁O₂ on InGaP₂", "family": "amorphous insulators on silicon, germanium and other cubic channels", "design": {"channel": "InGaP2", "host": "Si", "guest": "Hf", "share": 0.1, "nitrogen": 0}, "what": "one periodic stack of amorphous Si₀.₉Hf₀.₁O₂ and InGaP₂(001), with two interfaces", "formula": "Ga24Hf5In24O108P40Si43", "method": "A stack is periodic, with two abrupt interfaces on InGaP₂(001), and has no native oxide, interlayer, hydrogen or fixed charge. Both of the channel's faces end in Ga and In. The insulator has just enough extra anions to take the electrons of the faces' cut bonds. The channel is an unstrained, ordered cell of eight atoms, and not a random alloy. The insulator was melted and quenched between the faces by the learned potential PET-MAD, with every mass set to 25 u, under restraints that keep the channel whole, its back bonds free of anions, the anions apart and the film unpolarised. Then r²SCAN relaxed it for up to about eight steps at one k-point, with the channel's inner planes held, and lined up the two sides by the potentials at their atoms. The insulator's edges are medians over 6 cells of the glass alone, which PET-MAD quenched and r²SCAN relaxed. They are from PBE0 with 1/ε∞ of exact exchange, in one snapshot of PET-MAD's zero-point and 300 K vibrations. The channel's edges are HSE06's at r²SCAN's lattice, with the valence edge raised as spin–orbit coupling raises r²SCAN's. The code is our DFT code, but for the channel's lattice and spin–orbit shift and the glass's ε∞, which are VASP's.", "check_against_measurements": {"summary": "This method failed its check, against internal photoemission from one group on 12 channels and photoemission from seven groups on silicon. Between channels, a change in the insulator's conduction edge over the channel's valence edge was 0.68 eV off (root mean square), where 0.5 was allowed and predicting no change gives 0.70. A change of insulator was 0.69 eV off for electrons, against 0.64, and 0.87 for holes, against 0.92. Without silica, both were about twice as far off as predicting no change. Against internal photoemission, the conduction edges of insulators other than silica lay 0.5 eV too low on silicon, on average, and 0.5 eV too high on germanium. Barriers for holes were 0.7 eV too high on average, and Al₂O₃'s and HfO₂'s on silicon 0.9 to 2.3 eV too high. Nine of the alloy channels weren't compared, SiGe among them. The channel's gap, which the barrier for electrons subtracts, is unchecked, as are the density, the permittivity and the bonds.", "properties": {}}, "caveats": ["The potential feels no long-range field, and it sets where the ions near the interface end up, and so the interface's dipole. Melting eight pairs again in r²SCAN moved their mean barriers by up to 0.7 eV, and the standard errors leave that out.", "A stack has a gap if r²SCAN gives it over 0.3 eV at its one k-point. The others are averaged in, and the mean is unsound if they are the majority.", "By our own rule, a cell is partly crystallised if its cations' strongest Bragg peak is over half a perfect crystal's. Glassy ones have 0.15 to 0.4 of it, and some lie between.", "The hybrid's gaps of these glasses can miss those of real films by about 2 eV either way. Silica's is 9.9 eV against a measured 8.9 (Afanas'ev and Stesmans, 2000)."], "this_stack": {"electron_barrier_ev": 4.405, "hole_barrier_ev": 2.985, "r2scan_gap_at_one_k_point_ev": 1.708}, "mean_of_all_stacks": {"electron_barrier_ev": 3.768, "hole_barrier_ev": 3.623, "percent_with_a_gap": 100.0}, "partly_crystallised": false, "strongest_bragg_peak_of_the_cations": 0.228, "mean_atom_of_the_channel_faces": {"bonds_to_insulator_anions": 1.875, "bonds_to_insulator_cations": 0.312, "bonds_along_the_face": 0.0, "share_with_under_four_bonds": 0.25}, "largest_force_left_ev_angstrom": 0.103, "quench_ps": 13.8, "structure_from_learned_potential": {"lattice_angstrom": [[11.355, 0.0, 0.0], [0.0, 11.355, 0.0], [0.0, 0.0, 35.096]], "sites_fractional": [["Ga", 0.9634, 0.9826, 0.4082], ["In", 0.2575, 0.2541, 0.4089], ["Ga", 0.0297, 0.5115, 0.4078], ["In", 0.2454, 0.7444, 0.3907], ["Ga", 0.4775, 0.9968, 0.399], ["In", 0.6975, 0.2607, 0.4226], ["Ga", 0.4866, 0.4983, 0.3939], ["In", 0.772, 0.7698, 0.3977], ["P", 0.1129, 0.3645, 0.3672], ["P", 0.3798, 0.1314, 0.3618], ["P", 0.1008, 0.8788, 0.3625], ["P", 0.386, 0.624, 0.3549], ["P", 0.6187, 0.3687, 0.3632], ["P", 0.8682, 0.1353, 0.3725], ["P", 0.6046, 0.8713, 0.3652], ["P", 0.8948, 0.6186, 0.3658], ["Ga", 0.9904, 0.2424, 0.3271], ["In", 0.2451, 0.9982, 0.323], ["Ga", 0.0002, 0.7491, 0.3223], ["In", 0.2407, 0.4878, 0.3227], ["Ga", 0.5024, 0.2495, 0.3223], ["In", 0.7523, 0.008, 0.3261], ["Ga", 0.5018, 0.7522, 0.3202], ["In", 0.7534, 0.4982, 0.3243], ["P", 0.1144, 0.125, 0.2831], ["P", 0.3856, 0.375, 0.2831], ["P", 0.1144, 0.625, 0.2831], ["P", 0.3856, 0.875, 0.2831], ["P", 0.6144, 0.125, 0.2831], ["P", 0.8856, 0.375, 0.2831], ["P", 0.6144, 0.625, 0.2831], ["P", 0.8856, 0.875, 0.2831], ["Ga", 0.0, 0.0, 0.2426], ["In", 0.25, 0.25, 0.2426], ["Ga", 0.0, 0.5, 0.2426], ["In", 0.25, 0.75, 0.2426], ["Ga", 0.5, 0.0, 0.2426], ["In", 0.75, 0.25, 0.2426], ["Ga", 0.5, 0.5, 0.2426], ["In", 0.75, 0.75, 0.2426], ["P", 0.1144, 0.375, 0.2022], ["P", 0.3856, 0.125, 0.2022], ["P", 0.1144, 0.875, 0.2022], ["P", 0.3856, 0.625, 0.2022], ["P", 0.6144, 0.375, 0.2022], ["P", 0.8856, 0.125, 0.2022], ["P", 0.6144, 0.875, 0.2022], ["P", 0.8856, 0.625, 0.2022], ["Ga", 0.0, 0.25, 0.1618], ["In", 0.25, 0.0, 0.1618], ["Ga", 0.0, 0.75, 0.1618], ["In", 0.25, 0.5, 0.1618], ["Ga", 0.5, 0.25, 0.1618], ["In", 0.75, 0.0, 0.1618], ["Ga", 0.5, 0.75, 0.1618], ["In", 0.75, 0.5, 0.1618], ["P", 0.1144, 0.125, 0.1213], ["P", 0.3856, 0.375, 0.1213], ["P", 0.1144, 0.625, 0.1213], ["P", 0.3856, 0.875, 0.1213], ["P", 0.6144, 0.125, 0.1213], ["P", 0.8856, 0.375, 0.1213], ["P", 0.6144, 0.625, 0.1213], ["P", 0.8856, 0.875, 0.1213], ["Ga", 0.9973, 0.0045, 0.0816], ["In", 0.2457, 0.2502, 0.0811], ["Ga", 0.0032, 0.5031, 0.0817], ["In", 0.2623, 0.7346, 0.0827], ["Ga", 0.4975, 0.0011, 0.0825], ["In", 0.7562, 0.2488, 0.0786], ["Ga", 0.5025, 0.5037, 0.0834], ["In", 0.7469, 0.7513, 0.0796], ["P", 0.1264, 0.3886, 0.0406], ["P", 0.3798, 0.1173, 0.0421], ["P", 0.138, 0.885, 0.049], ["P", 0.3765, 0.5918, 0.0398], ["P", 0.6296, 0.4006, 0.0434], ["P", 0.895, 0.1226, 0.0351], ["P", 0.6067, 0.8794, 0.0377], ["P", 0.8884, 0.6236, 0.04], ["Ga", 0.0033, 0.2862, 0.9991], ["In", 0.2647, 0.9753, 0.9963], ["Ga", 0.0113, 0.7669, 0.0166], ["In", 0.2698, 0.415, 0.9822], ["Ga", 0.4991, 0.2681, 0.0174], ["In", 0.7197, 0.0377, 0.9986], ["Ga", 0.4599, 0.7532, 0.0135], ["In", 0.7796, 0.4862, 0.9924], ["O", 0.9566, 0.4522, 0.4491], ["O", 0.9203, 0.4236, 0.7031], ["O", 0.3864, 0.5642, 0.851], ["O", 0.6137, 0.1876, 0.9905], ["O", 0.3043, 0.2395, 0.6733], ["Si", 0.8044, 0.3466, 0.6908], ["O", 0.5486, 0.5004, 0.4426], ["O", 0.0968, 0.2602, 0.8104], ["O", 0.8361, 0.2245, 0.6687], ["O", 0.5074, 0.5772, 0.7183], ["O", 0.7686, 0.2076, 0.4706], ["O", 0.5377, 0.2648, 0.4512], ["O", 0.3845, 0.3498, 0.8187], ["O", 0.8891, 0.771, 0.7573], ["O", 0.6446, 0.3258, 0.9151], ["O", 0.0108, 0.343, 0.5868], ["Si", 0.2661, 0.4538, 0.5073], ["O", 0.1816, 0.7647, 0.9246], ["O", 0.0276, 0.9148, 0.5155], ["O", 0.21, 0.4227, 0.643], ["O", 0.072, 0.9955, 0.4449], ["O", 0.7351, 0.8355, 0.6305], ["Si", 0.4994, 0.2787, 0.8314], ["O", 0.6662, 0.9189, 0.876], ["Si", 0.674, 0.7907, 0.8546], ["O", 0.0288, 0.917, 0.9012], ["O", 0.0603, 0.4524, 0.7668], ["O", 0.8778, 0.3482, 0.9773], ["O", 0.7379, 0.4317, 0.6611], ["Si", 0.0454, 0.8069, 0.9289], ["O", 0.3363, 0.1163, 0.7844], ["O", 0.5442, 0.1939, 0.7978], ["O", 0.8665, 0.0781, 0.5229], ["O", 0.5256, 0.7864, 0.6494], ["O", 0.4586, 0.2325, 0.5884], ["Si", 0.7638, 0.126, 0.645], ["Si", 0.7139, 0.4808, 0.6184], ["O", 0.2626, 0.9658, 0.5835], ["O", 0.8245, 0.4753, 0.5891], ["O", 0.9489, 0.7033, 0.9215], ["O", 0.1984, 0.4756, 0.8244], ["O", 0.5221, 0.9898, 0.5902], ["Si", 0.7978, 0.708, 0.7856], ["Si", 0.4301, 0.8836, 0.7562], ["Si", 0.6511, 0.4258, 0.8819], ["O", 0.6397, 0.0331, 0.943], ["O", 0.7365, 0.3085, 0.7302], ["Hf", 0.546, 0.1998, 0.9376], ["O", 0.4671, 0.2093, 0.872], ["O", 0.4079, 0.0896, 0.5148], ["O", 0.3265, 0.7369, 0.4425], ["O", 0.2792, 0.6557, 0.7202], ["O", 0.7555, 0.7086, 0.8816], ["O", 0.1592, 0.3958, 0.4825], ["O", 0.3316, 0.8767, 0.7226], ["O", 0.8027, 0.4006, 0.7942], ["O", 0.5294, 0.2698, 0.6586], ["O", 0.1456, 0.0129, 0.8091], ["O", 0.2613, 0.5782, 0.9596], ["Si", 0.6024, 0.6761, 0.7308], ["Si", 0.4345, 0.1904, 0.6818], ["O", 0.1816, 0.0543, 0.9546], ["O", 0.2526, 0.5939, 0.4985], ["Si", 0.1506, 0.1729, 0.9321], ["O", 0.8552, 0.0325, 0.6266], ["O", 0.3481, 0.8019, 0.9768], ["O", 0.1691, 0.8001, 0.6732], ["O", 0.9635, 0.9886, 0.7624], ["O", 0.7302, 0.8037, 0.8131], ["Si", 0.9622, 0.0411, 0.8925], ["Si", 0.0598, 0.8832, 0.6603], ["O", 0.8141, 0.1672, 0.7955], ["Si", 0.0162, 0.3948, 0.4867], ["O", 0.1162, 0.0043, 0.6429], ["O", 0.8209, 0.2955, 0.5413], ["O", 0.1273, 0.3271, 0.707], ["O", 0.6048, 0.4065, 0.6014], ["O", 0.3554, 0.8903, 0.796], ["O", 0.3932, 0.4038, 0.4942], ["O", 0.7598, 0.8361, 0.9416], ["O", 0.6971, 0.6363, 0.7624], ["Si", 0.9039, 0.3948, 0.5611], ["O", 0.2189, 0.173, 0.5961], ["Si", 0.9475, 0.9848, 0.5448], ["Si", 0.8531, 0.4801, 0.8288], ["Hf", 0.5464, 0.958, 0.6434], ["O", 0.7515, 0.6051, 0.9509], ["O", 0.2465, 0.2063, 0.8994], ["Hf", 0.179, 0.3436, 0.5948], ["O", 0.511, 0.0011, 0.7533], ["O", 0.4059, 0.694, 0.9132], ["O", 0.8511, 0.8887, 0.4288], ["Si", 0.2831, 0.0089, 0.8107], ["Si", 0.3569, 0.1232, 0.8867], ["O", 0.5992, 0.3702, 0.843], ["O", 0.4396, 0.9883, 0.4471], ["O", 0.95, 0.2587, 0.7512], ["O", 0.6752, 0.616, 0.6228], ["Si", 0.372, 0.5544, 0.7312], ["O", 0.3289, 0.0269, 0.8553], ["Si", 0.4767, 0.6309, 0.8782], ["O", 0.7797, 0.4686, 0.8688], ["O", 0.3713, 0.3973, 0.4188], ["O", 0.2492, 0.4254, 0.5517], ["O", 0.969, 0.4629, 0.5251], ["Si", 0.5682, 0.2743, 0.6138], ["O", 0.3724, 0.54, 0.7769], ["O", 0.86, 0.8954, 0.5675], ["Si", 0.1545, 0.0414, 0.5999], ["O", 0.3302, 0.4378, 0.7096], ["O", 0.9728, 0.8962, 0.6965], ["O", 0.9841, 0.4405, 0.8395], ["Si", 0.805, 0.7059, 0.9246], ["Si", 0.0185, 0.3703, 0.7318], ["O", 0.0251, 0.1539, 0.9123], ["O", 0.1556, 0.6021, 0.4248], ["Si", 0.2159, 0.674, 0.4627], ["Hf", 0.9948, 0.1141, 0.7995], ["Si", 0.2427, 0.3625, 0.6834], ["O", 0.9737, 0.8287, 0.6276], ["O", 0.4179, 0.0831, 0.9263], ["Si", 0.9853, 0.8673, 0.7419], ["O", 0.8374, 0.0363, 0.9149], ["O", 0.2468, 0.9543, 0.4891], ["Si", 0.2233, 0.7851, 0.7159], ["Si", 0.4648, 0.131, 0.7649], ["O", 0.2789, 0.1639, 0.4565], ["O", 0.1168, 0.8074, 0.746], ["O", 0.0373, 0.0497, 0.574], ["O", 0.4264, 0.056, 0.667], ["Si", 0.1143, 0.9121, 0.4795], ["O", 0.1362, 0.2833, 0.9628], ["O", 0.5676, 0.5346, 0.8956], ["Si", 0.3431, 0.0528, 0.4756], ["O", 0.0216, 0.8447, 0.973], ["O", 0.4244, 0.3122, 0.971], ["O", 0.4636, 0.2076, 0.7266], ["Si", 0.7243, 0.9527, 0.9163], ["O", 0.5231, 0.778, 0.7509], ["Si", 0.0867, 0.4001, 0.8103], ["Si", 0.6549, 0.7283, 0.6494], ["Si", 0.8559, 0.2083, 0.5057], ["O", 0.6871, 0.1924, 0.6116], ["Si", 0.8123, 0.2797, 0.7692], ["Si", 0.336, 0.4837, 0.817], ["Si", 0.2972, 0.7034, 0.9426], ["Hf", 0.3922, 0.0804, 0.5696], ["O", 0.5445, 0.7319, 0.8544], ["O", 0.6842, 0.7077, 0.694], ["O", 0.8585, 0.6148, 0.8141], ["O", 0.9402, 0.0574, 0.849], ["O", 0.9843, 0.2564, 0.4912], ["O", 0.6728, 0.0473, 0.6693], ["Si", 0.8549, 0.8953, 0.6134], ["O", 0.1155, 0.7703, 0.4717], ["Si", 0.4679, 0.386, 0.4555]]}, "structure_after_r2scan": {"lattice_angstrom": [[11.355, 0.0, 0.0], [0.0, 11.355, 0.0], [0.0, 0.0, 35.096]], "sites_fractional": [["Ga", 0.9539, 0.9964, 0.404], ["In", 0.2455, 0.2509, 0.4089], ["Ga", 0.0111, 0.5037, 0.4078], ["In", 0.2376, 0.7445, 0.3954], ["Ga", 0.4692, 0.9964, 0.3996], ["In", 0.6512, 0.2999, 0.4336], ["Ga", 0.4709, 0.4959, 0.3953], ["In", 0.7673, 0.7706, 0.3984], ["P", 0.1046, 0.3636, 0.3667], ["P", 0.3762, 0.1341, 0.3621], ["P", 0.0987, 0.8786, 0.3634], ["P", 0.379, 0.6299, 0.3571], ["P", 0.6086, 0.3697, 0.366], ["P", 0.8638, 0.1474, 0.3692], ["P", 0.5995, 0.8724, 0.3653], ["P", 0.8888, 0.6205, 0.3654], ["Ga", 0.989, 0.24, 0.3254], ["In", 0.2432, 0.9957, 0.3235], ["Ga", 0.9998, 0.7489, 0.3226], ["In", 0.2387, 0.4875, 0.324], ["Ga", 0.5001, 0.2478, 0.3226], ["In", 0.7525, 0.0084, 0.3267], ["Ga", 0.4995, 0.7511, 0.3208], ["In", 0.7494, 0.4956, 0.3254], ["P", 0.1144, 0.125, 0.2831], ["P", 0.3856, 0.375, 0.2831], ["P", 0.1144, 0.625, 0.2831], ["P", 0.3856, 0.875, 0.2831], ["P", 0.6144, 0.125, 0.2831], ["P", 0.8856, 0.375, 0.2831], ["P", 0.6144, 0.625, 0.2831], ["P", 0.8856, 0.875, 0.2831], ["Ga", 0.0, 0.0, 0.2426], ["In", 0.25, 0.25, 0.2426], ["Ga", 0.0, 0.5, 0.2426], ["In", 0.25, 0.75, 0.2426], ["Ga", 0.5, 0.0, 0.2426], ["In", 0.75, 0.25, 0.2426], ["Ga", 0.5, 0.5, 0.2426], ["In", 0.75, 0.75, 0.2426], ["P", 0.1144, 0.375, 0.2022], ["P", 0.3856, 0.125, 0.2022], ["P", 0.1144, 0.875, 0.2022], ["P", 0.3856, 0.625, 0.2022], ["P", 0.6144, 0.375, 0.2022], ["P", 0.8856, 0.125, 0.2022], ["P", 0.6144, 0.875, 0.2022], ["P", 0.8856, 0.625, 0.2022], ["Ga", 0.0, 0.25, 0.1618], ["In", 0.25, 0.0, 0.1618], ["Ga", 0.0, 0.75, 0.1618], ["In", 0.25, 0.5, 0.1618], ["Ga", 0.5, 0.25, 0.1618], ["In", 0.75, 0.0, 0.1618], ["Ga", 0.5, 0.75, 0.1618], ["In", 0.75, 0.5, 0.1618], ["P", 0.1144, 0.125, 0.1213], ["P", 0.3856, 0.375, 0.1213], ["P", 0.1144, 0.625, 0.1213], ["P", 0.3856, 0.875, 0.1213], ["P", 0.6144, 0.125, 0.1213], ["P", 0.8856, 0.375, 0.1213], ["P", 0.6144, 0.625, 0.1213], ["P", 0.8856, 0.875, 0.1213], ["Ga", 0.0043, 0.9996, 0.0799], ["In", 0.2474, 0.2476, 0.0808], ["Ga", 0.0013, 0.5039, 0.082], ["In", 0.2569, 0.7408, 0.0813], ["Ga", 0.4998, 0.9979, 0.0815], ["In", 0.7558, 0.2472, 0.0784], ["Ga", 0.4996, 0.5058, 0.0831], ["In", 0.7448, 0.7533, 0.0791], ["P", 0.1232, 0.3861, 0.0416], ["P", 0.3805, 0.1138, 0.0408], ["P", 0.1477, 0.8924, 0.0428], ["P", 0.3725, 0.5938, 0.0395], ["P", 0.6263, 0.3995, 0.0435], ["P", 0.8925, 0.1201, 0.0349], ["P", 0.6085, 0.8817, 0.0351], ["P", 0.887, 0.6233, 0.04], ["Ga", 0.9935, 0.284, 0.0016], ["In", 0.2888, 0.9886, 0.9845], ["Ga", 0.0053, 0.7745, 0.0182], ["In", 0.2566, 0.4126, 0.9823], ["Ga", 0.4986, 0.2661, 0.0169], ["In", 0.7224, 0.0426, 0.9929], ["Ga", 0.4594, 0.753, 0.0118], ["In", 0.7719, 0.487, 0.9927], ["O", 0.926, 0.4422, 0.4469], ["O", 0.8927, 0.3986, 0.7051], ["O", 0.3555, 0.567, 0.8449], ["O", 0.6096, 0.1887, 0.9869], ["O", 0.2643, 0.2326, 0.6693], ["Si", 0.7741, 0.3273, 0.6921], ["O", 0.5326, 0.4933, 0.4451], ["O", 0.0547, 0.2448, 0.8157], ["O", 0.8029, 0.2058, 0.6694], ["O", 0.4675, 0.5685, 0.7204], ["O", 0.7362, 0.1939, 0.468], ["O", 0.4951, 0.274, 0.4618], ["O", 0.3422, 0.3377, 0.8259], ["O", 0.8525, 0.757, 0.7536], ["O", 0.6095, 0.3239, 0.9154], ["O", 0.9666, 0.329, 0.5827], ["Si", 0.2174, 0.464, 0.5112], ["O", 0.1524, 0.7672, 0.9357], ["O", 0.99, 0.9164, 0.5108], ["O", 0.1398, 0.4061, 0.6454], ["O", 0.0537, 0.0122, 0.4431], ["O", 0.7014, 0.8214, 0.6299], ["Si", 0.4598, 0.2657, 0.8343], ["O", 0.6492, 0.9126, 0.8749], ["Si", 0.6529, 0.7837, 0.8536], ["O", 0.01, 0.9183, 0.9044], ["O", 0.0216, 0.4329, 0.7707], ["O", 0.8674, 0.3455, 0.98], ["O", 0.7104, 0.4157, 0.6626], ["Si", 0.0148, 0.8095, 0.9336], ["O", 0.2901, 0.1029, 0.7884], ["O", 0.4977, 0.1861, 0.7987], ["O", 0.8263, 0.0711, 0.524], ["O", 0.488, 0.7749, 0.6479], ["O", 0.4217, 0.223, 0.5901], ["Si", 0.7265, 0.1124, 0.6448], ["Si", 0.6774, 0.4678, 0.621], ["O", 0.2286, 0.9594, 0.5828], ["O", 0.7819, 0.4639, 0.5892], ["O", 0.9233, 0.7046, 0.9221], ["O", 0.1591, 0.4623, 0.8286], ["O", 0.4857, 0.9811, 0.5913], ["Si", 0.7652, 0.6965, 0.7839], ["Si", 0.3881, 0.8742, 0.7583], ["Si", 0.611, 0.4222, 0.8816], ["O", 0.6034, 0.0231, 0.9414], ["O", 0.7045, 0.2897, 0.7312], ["Hf", 0.5196, 0.1935, 0.9374], ["O", 0.4367, 0.1893, 0.8752], ["O", 0.3864, 0.0791, 0.5147], ["O", 0.3026, 0.7218, 0.4489], ["O", 0.2413, 0.647, 0.7211], ["O", 0.7349, 0.7007, 0.88], ["O", 0.1202, 0.3938, 0.4855], ["O", 0.2924, 0.8685, 0.7239], ["O", 0.7674, 0.3845, 0.795], ["O", 0.4923, 0.2534, 0.6613], ["O", 0.104, 0.9982, 0.8162], ["O", 0.2585, 0.5748, 0.9591], ["Si", 0.5612, 0.6691, 0.7323], ["Si", 0.3893, 0.1793, 0.6825], ["O", 0.146, 0.0598, 0.961], ["O", 0.1866, 0.6022, 0.5037], ["Si", 0.1198, 0.172, 0.9345], ["O", 0.8159, 0.0216, 0.6242], ["O", 0.3486, 0.8001, 0.9741], ["O", 0.1331, 0.795, 0.6736], ["O", 0.9269, 0.9725, 0.7669], ["O", 0.7074, 0.7964, 0.8119], ["Si", 0.9311, 0.0363, 0.898], ["Si", 0.0247, 0.8798, 0.6608], ["O", 0.7721, 0.151, 0.7981], ["Si", 0.9767, 0.389, 0.4867], ["O", 0.0806, 0.999, 0.6419], ["O", 0.7727, 0.2905, 0.5386], ["O", 0.1019, 0.3058, 0.7138], ["O", 0.5638, 0.3975, 0.6055], ["O", 0.3125, 0.8771, 0.798], ["O", 0.349, 0.4349, 0.4958], ["O", 0.7187, 0.8196, 0.9414], ["O", 0.6578, 0.6274, 0.7631], ["Si", 0.8575, 0.3869, 0.5593], ["O", 0.1784, 0.1672, 0.5939], ["Si", 0.9117, 0.9755, 0.5434], ["Si", 0.8156, 0.4697, 0.8285], ["Hf", 0.5042, 0.9474, 0.6445], ["O", 0.7304, 0.5894, 0.948], ["O", 0.2146, 0.1923, 0.9003], ["Hf", 0.1311, 0.3347, 0.5952], ["O", 0.4661, 0.9936, 0.7557], ["O", 0.365, 0.7006, 0.9065], ["O", 0.8382, 0.9056, 0.4235], ["Si", 0.2418, 0.9935, 0.8148], ["Si", 0.3232, 0.106, 0.8898], ["O", 0.5608, 0.357, 0.844], ["O", 0.4069, 0.9804, 0.445], ["O", 0.9153, 0.2368, 0.7547], ["O", 0.6411, 0.6028, 0.6263], ["Si", 0.3305, 0.5406, 0.73], ["O", 0.2965, 0.0083, 0.8588], ["Si", 0.4417, 0.6307, 0.8744], ["O", 0.7373, 0.4666, 0.8674], ["O", 0.3484, 0.4043, 0.4201], ["O", 0.2056, 0.428, 0.5551], ["O", 0.9196, 0.4587, 0.5234], ["Si", 0.5298, 0.2633, 0.6163], ["O", 0.3205, 0.5049, 0.7743], ["O", 0.8304, 0.8806, 0.5663], ["Si", 0.1192, 0.0338, 0.5987], ["O", 0.2927, 0.4338, 0.703], ["O", 0.9413, 0.8994, 0.6976], ["O", 0.9434, 0.429, 0.8426], ["Si", 0.7792, 0.6971, 0.9237], ["Si", 0.9864, 0.3477, 0.7358], ["O", 0.9913, 0.1525, 0.9164], ["O", 0.1309, 0.5985, 0.426], ["Si", 0.1778, 0.675, 0.4645], ["Hf", 0.9534, 0.0982, 0.8046], ["Si", 0.1977, 0.3495, 0.6833], ["O", 0.9383, 0.8214, 0.6289], ["O", 0.3796, 0.0679, 0.9311], ["Si", 0.9488, 0.8584, 0.7423], ["O", 0.8112, 0.0188, 0.924], ["O", 0.217, 0.9553, 0.4892], ["Si", 0.1854, 0.7763, 0.7164], ["Si", 0.415, 0.1218, 0.7669], ["O", 0.2598, 0.1654, 0.4576], ["O", 0.0792, 0.7974, 0.7463], ["O", 0.003, 0.0369, 0.5725], ["O", 0.384, 0.044, 0.6686], ["Si", 0.0843, 0.921, 0.4768], ["O", 0.1171, 0.2896, 0.962], ["O", 0.5243, 0.5303, 0.8941], ["Si", 0.3185, 0.0488, 0.4756], ["O", 0.9681, 0.8498, 0.9753], ["O", 0.4079, 0.3022, 0.9718], ["O", 0.4045, 0.1971, 0.7282], ["Si", 0.6922, 0.9401, 0.9174], ["O", 0.4826, 0.7701, 0.753], ["Si", 0.0476, 0.3851, 0.8146], ["Si", 0.6182, 0.7195, 0.6502], ["Si", 0.8167, 0.1993, 0.5053], ["O", 0.6505, 0.1851, 0.6128], ["Si", 0.7758, 0.2617, 0.7711], ["Si", 0.295, 0.4701, 0.8177], ["Si", 0.2787, 0.7041, 0.9429], ["Hf", 0.3595, 0.0721, 0.5693], ["O", 0.522, 0.7274, 0.8528], ["O", 0.6411, 0.7057, 0.6956], ["O", 0.8271, 0.6008, 0.8111], ["O", 0.8944, 0.0516, 0.8553], ["O", 0.9452, 0.2506, 0.4919], ["O", 0.6355, 0.0322, 0.6686], ["Si", 0.8196, 0.8834, 0.6126], ["O", 0.0841, 0.7821, 0.4643], ["Si", 0.4298, 0.3986, 0.4602]]}, "definitions": "The barrier for holes is the channel's valence edge less the insulator's, and that for electrons is the insulator's conduction edge less the channel's. By our own rule, the glass's valence edge passes over one filled level for every 20 anions, which in oxides usually puts it 0.2 to 0.7 eV under the highest, and with nitrogen can put it further. Its conduction edge passes over up to as many empty levels that are spread over fewer than ten atoms.", "run_times": ["r²SCAN and HSE06 on the channel's crystal in our DFT code (8 atoms): 85 s on 16 vCPUs (Intel Xeon).", "melt, quench and vibrations of the glass with PET-MAD, 6 runs (114 atoms): 2,569 to 2,647 s each on 4 vCPUs (AMD EPYC).", "r²SCAN relaxation of the glass in our DFT code, 6 runs (114 atoms): 123 to 323 s each on 16 vCPUs (AMD EPYC, Intel Xeon).", "levels of the glass in our DFT code, once with HSE06 and twice with dielectric-dependent PBE0, 6 runs (114 atoms): 223 to 369 s each on 16 vCPUs (AMD EPYC, Intel Xeon).", "melt and quench of the insulator on the channel with PET-MAD, 10 runs (244 atoms): 662 to 1,452 s each on 16 vCPUs (AMD EPYC, Intel Xeon).", "r²SCAN relaxation of the stack in our DFT code, 10 runs (244 atoms): 157 to 298 s each on 16 vCPUs (AMD EPYC)."]}